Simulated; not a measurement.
{"material": "A free film of rutile (P4₂/mnm) TiO2 with (001) faces, 5 layers of cations thick, at its crystal's own lattice, bare", "series": ["A free film of rutile (P4₂/mnm) TiO2 with (001) faces, at its crystal's own lattice, bare. What changes is the thickness.", "A free film of a compound in the phase rutile (P4₂/mnm) with (001) faces, 5 layers of cations thick, at its crystal's own lattice, bare. What changes is the compound."], "method": "Plane-wave PAW DFT in VASP 6.6.1, with static nuclei and a 600 eV cutoff, on a neutral periodic film of Ti5O10 with 14 Å of vacuum and a dipole correction. It was cut from the crystal's r²SCAN+rVV10 structure (indexed on a cell of 4.584, 4.584 and 2.951 Å at 90.0°, 90.0° and 90.0°), with a face of 4.584 × 4.584 Å at 90.0°. Energies are on a 2×2 k-mesh that is shifted off Γ. Levels are on a 4×4 one with Γ, which can miss a band's edge, and so are HSE06's energies, as differences from r²SCAN+rVV10's. One-shot HSE06 is HSE06's energy and levels on r²SCAN+rVV10's orbitals, without self-consistency. There is no vibrational energy, substrate or electrode. The learned potential PET-MAD, with an electrostatic term of ours, relaxed 160 arrangements of a face on 1 cut between the layers of cations, with the inside held, and then 10 whole films. With its steps, r²SCAN+rVV10 relaxed 1 structure. No larger cell was searched, and no other phase unless the film fell into it. Every atom was free, with no symmetry. The other functionals' values are single points on that structure and on its crystal's. By our own marks, a film keeps its phase if at most a twentieth of its middle layers' bonds break, as few are new, and as vectors they lie within 0.35 Å of the crystal's on average. A bond that moves by over 1.2 Å counts as broken.", "known_errors": ["r²SCAN+rVV10's bare surface energies, as means over Wulff shapes, against 17 measured on oxides, nearly all by calorimetry on powders: 28% off on average (our mark is 25%), and 7 are too large in size; the changes between them are 79% off (mark 50%), and 37 of 49 go the right way. This missed our marks. The measurements disagree too: monoclinic ZrO2 has 3.45 J/m² by its heat of solution (Radha et al., 2009), and 1.93 by that of adsorbing water (Drazin and Castro, 2015).", "r²SCAN+rVV10's shifts of the outer atoms, against 18 from diffraction on TiO2, Al2O3, MgO and ZnO: 64% off on average (our mark is 40%), and 12 are too large in size; 16 of 18 have the right sign. This missed our marks.", "The crystals' ionisation energies in HSE06, one-shot or self-consistent, against 9 from photoemission on oxides and GaN: 7% off on average (our mark is 10%), and 3 are too large in size; the changes between them are 71% off (mark 50%), and 24 of 27 go the right way. This missed our marks.", "A search with twice the effort, from another seed, found a lower form, by over 0.02 J/m², in 0 of 40 bare films that keep their phase. The largest gain was 0.00 J/m², or 0% of their mean surface energy.", "The records give the forms so found, but a film with no such start may have missed as much.", "In PBEsol, Quantum ESPRESSO's energies for each area differ from VASP's by 1.1% on average, in 82 of our bare films.", "On average over the 83 of our bare TiO2 films that had both, one-shot HSE06 differs from self-consistent HSE06 by 1.2% in the energy for each area, -0.04 eV (-0.4%) in the ionisation energy and +0.40 eV (+10.1%) in the gap.", "All these functionals put the anatase, brookite and α-PbO₂-type crystals under rutile, but calorimetry has the first two 27 and 7 meV per cation over it (Ranade et al., 2002), so comparisons of TiO2's phases are biased against rutile."], "thickness_at_the_crystal's_density_nm": 0.74, "r²SCAN+rVV10_phase": "Of the 18 bonds that its middle has as cut, it has broken 0, and it has made 0 new. As vectors they lie 0.23 Å from the crystal's. The coordination there is 5.2. So it keeps its phase.", "energies": {"about": "The film's energy over that of its crystal, for the area of its two faces, so it's their mean.", "surface_energy_J_per_m2": {"r²SCAN+rVV10": 2.063, "r²SCAN": 1.845, "PBEsol": 1.719, "LDA": 1.977, "one-shot HSE06": 1.74, "HSE06": 1.753, "spread_as_percent_of_the_main_value": 17}, "the_compound's_usual_phase": "rutile (P4₂/mnm)", "the_film's_energy_over_that_phase's_crystal_meV_per_cation": {"r²SCAN+rVV10": 1082.3, "r²SCAN": 967.9, "PBEsol": 901.8, "LDA": 1037.2, "one-shot HSE06": 912.6, "HSE06": 919.4}}, "r²SCAN+rVV10_stress": {"about": "The film's stress beyond its crystal's, as the mean of its two faces. It's positive where a face would shrink, and x is along the cell's first axis.", "surface_stress_N_per_m": {"xx": 1.12, "yy": 1.12, "xy": 2.3}}, "levels_eV": {"the_top's_vacuum_over_the_bottom's": {"r²SCAN+rVV10": 0.0, "r²SCAN": 0.0, "PBEsol": 0.0, "LDA": 0.0, "HSE06": 0.0}, "about_the_edges": "Against the vacuum beside each face. The film's own edges are its last filled and first empty levels, wherever in the film they lie. The crystal's edges are those of the bulk, placed by the mean potential at the middle layers' cations, so they leave out surface states and confinement.", "the_film's_own_edges": {"r²SCAN+rVV10": {"top": {"ionisation_energy": 6.14, "electron_affinity": 3.91}, "bottom": {"ionisation_energy": 6.14, "electron_affinity": 3.91}, "gap": 2.23}, "one-shot HSE06": {"top": {"ionisation_energy": 6.84, "electron_affinity": 2.99}, "bottom": {"ionisation_energy": 6.84, "electron_affinity": 2.99}, "gap": 3.85}, "HSE06": {"top": {"ionisation_energy": 6.79, "electron_affinity": 3.36}, "bottom": {"ionisation_energy": 6.79, "electron_affinity": 3.36}, "gap": 3.44}}, "the_crystal's_edges": {"r²SCAN+rVV10": {"top": {"ionisation_energy": 5.66, "electron_affinity": 3.45}, "bottom": {"ionisation_energy": 5.66, "electron_affinity": 3.45}, "gap": 2.21}, "one-shot HSE06": {"top": {"ionisation_energy": 6.34, "electron_affinity": 2.53}, "bottom": {"ionisation_energy": 6.34, "electron_affinity": 2.53}, "gap": 3.81}, "HSE06": {"top": {"ionisation_energy": 6.24, "electron_affinity": 2.86}, "bottom": {"ionisation_energy": 6.24, "electron_affinity": 2.86}, "gap": 3.38}}}, "r²SCAN+rVV10_structure": {"about": "Coordinations are Hoppe's effective ones, with their weighted bond lengths. An anion's charge is Bader's, with its hydrogens'. A face's anions are those down to 1.2 Å under its outer layer of cations.", "space_group_within_0.05_A": "Amm2", "its_cut_leaves_two_like_faces": true, "the_crystal": {"coordination": 6.0, "bond_A": 1.954, "bader_charge_e": 2.37, "anions": ["4 O on 3 cations at 1.95 Å, -1.18 e"]}, "layers_of_cations_from_the_top": {"coordination": [3.9, 5.3, 5.2, 5.3, 3.8], "bond_A": [1.825, 1.952, 1.912, 1.952, 1.825], "bader_charge_e": [2.22, 2.34, 2.31, 2.34, 2.22]}, "spacings_between_them_A": [1.087, 1.665, 1.664, 1.088], "their_changes_from_the_crystal's_percent": [-26.3, 12.9, 12.8, -26.2], "each_face's_anions_and_any_foreign_ones_inside": {"top": ["2 O on 2 cations at 1.89 Å, -1.14 e"], "bottom": ["2 O on 2 cations at 1.89 Å, -1.14 e"]}, "cell_A": [[4.584, 0.0, 0.0], [0.0, 4.584, 0.0], [0.0, 0.0, 20.0]], "fractional_positions": {"O": "0.7075 0.7062 0.6494; 0.2806 0.2792 0.6491; 0.1904 0.7960 0.5738; 0.7973 0.1892 0.5738; 0.2925 0.2912 0.5000; 0.6794 0.6781 0.5000; 0.1907 0.7962 0.4262; 0.7976 0.1894 0.4262; 0.2809 0.2795 0.3509; 0.7078 0.7065 0.3506", "Ti": "0.0060 0.0047 0.6376; 0.5174 0.5161 0.5832; 0.0215 0.0202 0.5000; 0.5179 0.5166 0.4168; 0.0065 0.0051 0.3624"}}, "run_times": ["a crystal's r²SCAN+rVV10 relaxation in VASP, with steps from PET-MAD, 2 runs (6 atoms): 218 to 370 s each on 8 vCPUs (AMD EPYC, Intel Xeon).", "a search of the faces with the learned potential PET-MAD, 2 runs (15 atoms): 66 to 127 s each on 16 vCPUs (AMD EPYC).", "a film's r²SCAN+rVV10 relaxation in VASP, with steps from PET-MAD (15 atoms): 516 s on 8 vCPUs (Intel Xeon).", "a film's single points in VASP, in r²SCAN+rVV10, r²SCAN, PBEsol and the LDA, with Bader's charges by critic2 (15 atoms): 382 s on 8 vCPUs (Intel Xeon).", "a film's one-shot HSE06 single point in VASP, after one in r²SCAN+rVV10 (15 atoms): 185 s on 16 vCPUs (AMD EPYC).", "a film's HSE06 single point in VASP, after one in r²SCAN+rVV10 (15 atoms): 3,284 s on 16 vCPUs (AMD EPYC).", "a crystal's single points in VASP, in r²SCAN+rVV10, r²SCAN, PBEsol and the LDA, with Bader's charges by critic2, 2 runs (6 atoms): 127 to 170 s each on 8 vCPUs (AMD EPYC).", "a crystal's one-shot HSE06 single point in VASP, after one in r²SCAN+rVV10 (6 atoms): 351 s on 8 vCPUs (AMD EPYC).", "a crystal's HSE06 single point in VASP, after one in r²SCAN+rVV10 (6 atoms): 2,179 s on 32 vCPUs (AMD EPYC).", "a crystal's r²SCAN+rVV10 relaxation in VASP, with steps from PET-MAD, 2 runs (12 to 24 atoms): 394 to 976 s each on 16 vCPUs (AMD EPYC, Intel Xeon)."]}